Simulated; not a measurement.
{"material": "amorphous Ge₃₇Se₆₃", "family": "infrared chalcogenide glasses", "design": {"base": "Se", "second": "Ge", "second_percent": 37, "third": null, "third_percent": 0, "fourth": null, "fourth_percent": 0}, "nominal_atomic_percent": {"Ge": 37.0, "Se": 63.0}, "method": "One cell of this glass, which learned potentials quenched from the melt and DFT then relaxed. One cell's values scatter about the glass's. The melts were cooled under a load, which was chosen to bring six trial glasses near their measured densities. So fast a quench leaves more disorder than a real glass has, and the composition may really crystallise or unmix. VASP then calculated the cells in r²SCAN+rVV10 at one k-point, without spin. A cell counts as relaxed if no force is over 0.15 eV/Å. A learned potential proposes how the ions follow a strain or a field, and directions in which it slides are pinned. That can leave one cell's modulus a fifth too high. The moduli are Voigt's averages, an upper bound. Neighbours are counted within 0.4 Å of the sum of their covalent radii but not across four-membered rings, and their means are over the atoms. The mean bond length averages each kind of bond's median. The formation energy is from the elements' crystals and molecules, whose runs had their own cutoff and k-meshes, with no correction. The electrons' responses are plain r²SCAN's. The spectrum is of independent electrons on a finer mesh, with the empty bands raised by HSE06's shift. Tauc's line is fitted where α is 100,000 to 400,000 per cm. The index is at 1550 nm, from that spectrum alone. The index leaves out the defects' absorption, below the Tauc gap or under 0.25 eV in r²SCAN. A nearly gapless cell's index can be a fifth from the others'.", "check_against_measurements": {"summary": "Against measurements on chalcogenide films and glasses, this method's mean error, and its root-mean-square error in a change, were: density 3% low and 4% (32 cases, and 1 with no value); Young's modulus 14% low and 20% (32 cases); index 7% high and 11% (18 cases); dielectric constant κ 4% high and 24% (8 cases, and 2 with no value); Tauc gap 22% low and 29% (27 cases). Over amorphous materials of all sorts, they were 1% high and 2% for 50 bond lengths, and 1% high and 13% for 53 coordination numbers. Between like materials the Tauc gap did no better than predicting no change. There were too few cases to judge dielectric constant κ. No formation energy or thermal conductivity was compared.", "properties": {"density": {"bar": "met", "least_change_taken_as_resolved": "10%"}, "Young's modulus": {"bar": "missed, with an error in a change of 20%, against a bar of 13% and 44% for predicting no change", "least_change_taken_as_resolved": "22%"}, "refractive index": {"bar": "missed, with an error in a change of 11%, against a bar of 3.5% and 22% for predicting no change", "least_change_taken_as_resolved": "13%"}, "mean bond length": {"bar": "missed, with an error in a change of 2.7% among films, against a bar of 2% and 22% for predicting no change", "least_change_taken_as_resolved": "4%"}, "mean coordination number": {"bar": "missed, with an error in a change of 13% (15% among films), against a bar of 10% and 69% for predicting no change", "least_change_taken_as_resolved": "17%"}}, "failed": {"Tauc gap, between like materials": "an error in a change of 29%, against a bar of 9% and 24% for predicting no change"}}, "atoms_in_the_cell": {"Ge": 37, "Se": 63}, "density_g_per_cm3": 4.307, "youngs_modulus_gpa": 19.871, "mean_coordination": 2.7, "mean_bond_length_angstrom": 2.397, "formation_energy_ev_per_atom": -0.192, "bulk_modulus_gpa": 14.536, "shear_modulus_gpa": 7.81, "failures": [], "structure_from_the_learned_potential": {"cubic_cell_side_angstrom": 14.271, "positions_angstrom": {"Ge": [[13.253, 12.044, 4.489], [8.168, 3.199, 4.892], [4.141, 0.487, 14.266], [13.563, 10.928, 1.137], [6.583, 13.327, 9.504], [3.506, 6.388, 10.302], [4.016, 0.803, 7.694], [12.792, 7.517, 1.812], [6.867, 10.327, 10.887], [10.882, 1.59, 13.788], [8.17, 8.179, 13.183], [6.287, 4.471, 3.702], [0.004, 2.658, 14.127], [5.885, 7.791, 4.735], [8.324, 10.307, 4.212], [1.826, 3.685, 11.162], [1.413, 13.097, 6.308], [2.982, 7.821, 7.144], [12.598, 13.489, 8.146], [3.702, 11.508, 8.355], [3.624, 4.087, 12.957], [0.004, 4.748, 2.628], [10.725, 6.304, 9.091], [3.068, 3.115, 2.278], [6.638, 1.356, 2.574], [7.284, 2.433, 8.333], [9.713, 3.144, 1.853], [5.973, 9.748, 1.593], [2.769, 11.25, 0.296], [8.441, 5.049, 10.815], [10.517, 10.242, 13.541], [9.813, 13.147, 11.676], [10.788, 10.863, 6.677], [0.576, 0.79, 9.347], [0.083, 6.572, 9.575], [9.402, 7.503, 6.05], [2.155, 7.978, 1.588]], "Se": [[0.204, 9.291, 2.63], [9.506, 12.139, 5.14], [4.829, 6.013, 12.211], [0.299, 12.714, 9.288], [1.77, 1.633, 7.427], [4.748, 7.643, 8.762], [3.934, 10.794, 2.356], [9.008, 3.458, 7.126], [9.315, 1.251, 12.091], [10.882, 12.022, 8.746], [5.072, 2.162, 12.855], [8.197, 5.799, 13.084], [13.374, 2.628, 2.125], [10.194, 4.095, 3.919], [0.38, 6.122, 0.669], [6.185, 7.506, 2.381], [9.696, 8.496, 0.661], [6.675, 3.553, 10.347], [12.601, 1.444, 8.992], [4.107, 13.113, 6.351], [11.903, 11.957, 2.508], [1.226, 12.492, 3.951], [2.136, 1.166, 1.226], [7.224, 12.666, 11.712], [6.197, 10.043, 5.291], [7.784, 11.206, 2.108], [8.004, 0.809, 4.381], [12.855, 9.917, 13.353], [8.446, 6.952, 9.418], [12.345, 7.815, 9.975], [13.899, 4.461, 10.686], [0.814, 12.565, 0.421], [1.692, 1.319, 11.336], [9.328, 9.269, 7.627], [10.757, 3.959, 14.171], [12.995, 0.766, 13.225], [0.833, 6.692, 7.281], [11.2, 6.112, 6.742], [1.618, 7.706, 10.924], [10.104, 0.835, 1.65], [9.39, 9.448, 11.496], [6.016, 9.266, 13.484], [3.117, 4.296, 9.283], [12.734, 14.01, 5.817], [10.61, 4.231, 10.29], [1.855, 4.121, 4.005], [4.742, 2.275, 3.767], [5.345, 2.62, 6.966], [2.845, 10.09, 6.514], [2.27, 9.163, 13.648], [8.257, 0.28, 8.417], [13.078, 6.217, 3.946], [3.746, 6.817, 5.099], [9.876, 12.426, 14.063], [7.271, 3.417, 1.478], [5.981, 13.857, 1.217], [12.925, 10.16, 5.935], [3.84, 12.739, 12.999], [3.754, 4.901, 0.921], [6.368, 11.234, 8.427], [7.286, 6.381, 6.054], [4.57, 0.246, 9.919], [9.768, 8.415, 3.922]]}}, "structure_relaxed_by_dft": {"cubic_cell_side_angstrom": 14.349, "positions_angstrom": {"Ge": [[13.362, 12.18, 4.652], [8.151, 3.191, 5.018], [4.261, 0.479, 0.025], [13.779, 10.973, 1.254], [6.602, 13.441, 9.67], [3.292, 6.373, 10.394], [4.031, 0.834, 7.827], [12.972, 7.655, 1.857], [7.002, 10.4, 11.003], [10.974, 1.613, 13.96], [8.312, 8.199, 13.293], [6.254, 4.427, 3.827], [0.171, 2.686, 14.135], [5.997, 7.812, 4.745], [8.494, 10.246, 4.164], [1.027, 4.035, 11.062], [1.769, 12.886, 6.589], [3.085, 8.043, 7.141], [12.504, 13.501, 8.21], [3.89, 11.585, 8.26], [3.384, 3.964, 12.974], [0.044, 4.798, 2.596], [10.785, 6.411, 9.146], [3.142, 3.175, 2.273], [6.598, 1.307, 2.726], [7.247, 2.539, 8.51], [9.686, 3.117, 1.955], [6.105, 9.714, 1.586], [2.873, 11.253, 0.27], [8.527, 5.14, 10.942], [10.731, 10.249, 13.619], [9.975, 13.234, 11.757], [10.811, 10.908, 6.707], [0.45, 0.687, 9.454], [14.265, 6.732, 9.187], [9.517, 7.466, 6.057], [2.3, 7.946, 1.478]], "Se": [[0.415, 9.331, 2.69], [9.614, 12.135, 5.064], [4.567, 6.066, 12.328], [0.05, 12.68, 9.408], [1.698, 1.275, 7.377], [4.508, 7.928, 9.03], [4.031, 10.703, 2.32], [8.984, 3.499, 7.246], [9.411, 1.223, 12.25], [10.701, 12.102, 8.771], [5.21, 2.098, 13.028], [7.965, 5.871, 13.161], [13.496, 2.702, 2.017], [10.168, 4.1, 4.02], [0.403, 6.201, 0.642], [6.293, 7.482, 2.387], [9.965, 8.414, 0.598], [6.72, 3.648, 10.536], [12.533, 1.358, 9.081], [4.374, 13.316, 6.358], [12.096, 11.998, 2.59], [1.265, 12.716, 4.189], [2.254, 1.164, 1.261], [7.358, 12.739, 11.844], [6.377, 10.07, 5.278], [7.964, 11.119, 2.036], [8.021, 0.8, 4.515], [13.091, 9.973, 13.512], [8.477, 7.014, 9.5], [12.358, 8.084, 9.744], [13.628, 4.485, 9.028], [0.977, 12.616, 0.625], [1.589, 1.507, 11.265], [9.332, 9.28, 7.56], [10.67, 3.975, 0.001], [13.085, 0.905, 13.23], [0.84, 7.305, 7.031], [11.257, 6.037, 6.81], [1.228, 7.411, 11.023], [10.179, 0.823, 1.749], [9.528, 9.453, 11.574], [6.138, 9.285, 13.563], [2.867, 4.336, 9.382], [12.584, 14.085, 5.893], [10.766, 4.443, 10.5], [1.883, 4.189, 3.985], [4.727, 2.297, 3.907], [5.271, 2.747, 7.192], [3.317, 10.23, 6.262], [2.307, 9.213, 13.629], [8.21, 0.379, 8.553], [13.085, 6.216, 3.891], [3.869, 6.86, 5.195], [10.068, 12.434, 14.132], [7.244, 3.372, 1.617], [5.963, 13.854, 1.418], [13.024, 10.278, 6.085], [3.948, 12.776, 13.116], [3.893, 4.884, 0.895], [6.552, 11.349, 8.549], [7.362, 6.403, 6.1], [4.521, 0.214, 10.065], [9.939, 8.334, 3.918]]}}, "run_times": ["melt and quench on a learned NEP in LAMMPS, and an anneal on PET-MAD-S 1.6, 6 runs (100 atoms): 695 to 2,226 s each on 4 vCPUs (AMD EPYC, Intel Xeon).", "r²SCAN+rVV10 relaxation in VASP, 6 runs (100 atoms): 314 to 1,450 s each on 16 vCPUs (AMD EPYC, Intel Xeon).", "r²SCAN response to a field in VASP, 4 runs (100 atoms): 1,008 to 1,135 s each on 16 vCPUs (Intel Xeon).", "r²SCAN+rVV10 force constants in VASP, 4 runs (100 atoms): 441 to 494 s each on 16 vCPUs (AMD EPYC, Intel Xeon).", "r²SCAN+rVV10 elastic constants in VASP, 6 runs (100 atoms): 695 to 1,020 s each on 16 vCPUs (AMD EPYC, Intel Xeon).", "HSE06 levels in VASP, 4 runs (100 atoms): 159 to 249 s each on 16 vCPUs (AMD EPYC, Intel Xeon).", "r²SCAN optical spectrum in VASP, 4 runs (100 atoms): 367 to 663 s each on 16 vCPUs (AMD EPYC, Intel Xeon)."]}